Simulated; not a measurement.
{"property": "binding of a point defect to a dislocation", "host": "Ge", "host_structure": "diamond-cubic", "dislocation": "perfect screw dislocation", "burgers_vector": "1/2⟨110⟩, 4.02 Å long", "line": "⟨110⟩", "form": "glide set, reconstructed with a double period, which in r²SCAN lies 0.06 eV/Å above the lowest form found", "defect": "Pt in place of Ge", "series": ["Substitutes for Ge, and its vacancy, at the perfect screw dislocation (glide set) in Ge, by defect", "Pt in place of Ge at the dislocations of Ge, by dislocation", "Substitutional Pt at the perfect screw dislocation (glide set) in diamond-cubic elements, by host"], "definition": "The defect's energy in the perfect crystal less that at its best place found at the core, each over the same cell without it, so that a positive value means attraction. The defect is defined by the atoms added and removed, and may take any shape. The main value has the Fermi level 48% of the way up each method's own gap, which is about as near to the middle as the clean cores stay neutral in HSE06, and on each side the charge that HSE06 makes stable there, among those found. The cores' own bands keep their filling.", "cell": "A periodic cell of 576 atoms, 16.1 Å long along the line, has two straight dislocations of opposite sign. Each lies 20 Å from the nearest other, and the cell was strained to cancel its mean stress, except along the line. They were begun undissociated, and the cell is too small for widely split partials. One dislocation takes the defect.", "method": "Plane-wave PAW DFT in our DFT code, at 0 K, with no vibrations or spin–orbit coupling. Every run has a cutoff of 330 eV (the middle of its fade, and below the program's default for many elements), with our DFT code's larger frozen core for Ge, and Gaussian smearing of 0.01 eV. r²SCAN relaxed the structures, at its own lattice. The values in HSE06 and a dielectric-dependent r²SCAN hybrid (5.6% exact exchange, which is 1/ε∞ in r²SCAN) are single points on those. Each supercell's energy follows our DFT code's search for lower electronic states, magnetic ones included. The reference is a perfect supercell of 576 atoms with the same length along the line. Forces are under 0.02 eV/Å, at the k-point (¼, ¼, ¼). Charged cells have Kumagai and Oba's correction, with r²SCAN's static permittivity (a mean of 17.7), and the two cells are aligned by the potential at the atoms farthest from the cores. A charge counts only where our own test finds its carriers bound to the defect, and not spread through the cell or along a core. A carrier that only a hybrid's own relaxation would trap is missed.", "search": "At the core the learned potential PET-MAD made 63 relaxations, from unlike sites and from random leaps. At each charge of the main search another learned potential relaxed 43 starts. DFT relaxed 17 structures: the lowest of those and some sites picked for their strain or bonding, and at other charges its own lowest and some with a bond opened. The perfect crystal was searched likewise, with 5 in DFT.", "known_errors": "This kind of calculation missed its small check against measurements. In Si, r²SCAN binds neutral O 44% and neutral B 90% more strongly than measured, and neutral Au 53% more weakly, though measurements average over sites. A weaker check of sites, mostly against images of nitride alloys, passed with 9 of 10: in eight cases in GaN, AlN and diamond (four from one experiment) r²SCAN puts the solute on the observed side of the core, as its size alone would, and in GaN it picks the dislocation that gathers more Al, but not the one that gathers more Mg. Binding energies in other hosts, and the charge levels, are unchecked. In 15 repeats, a cell with 1.8 times the atoms changed r²SCAN's binding by 0.025 eV (3%) on average, and by up to 0.08 eV (20%) for a charged dopant in GaAs. In 5, a longer line changed it by 0.016 eV (1%) on average. In 29 random cases, two searches from different seeds, one twice as wide and neither with exchanges of atoms, gave main values within 0.05 eV in 25. For a vacancy and an interstitial in SiC they differed by 0.6 and 0.7 eV (19 and 66%). In 6 cases the energy at some charge differed by over 0.1 eV, so the other charges and the levels are less sure. On 67 bindings in 14 semiconductors, r²SCAN in VASP differed by 0.024 eV (2%) on average, and at most by 0.18 eV (43%), for Cu in InP. That leaves out five in which VASP ended in another spin state, and those in which it gave no value. In 58 tests of r²SCAN, PBEsol and RPBE on small cells, these settings gave forces within 0.5% of those at 600 eV with the default cores.", "doubts": ["Some of these results are doubtful; see the notes after them."], "charge": {"at_the_core": 0, "in_the_perfect_crystal": 0}, "binding_energy_eV": {"r²SCAN": 1.24, "HSE06": 1.38, "dielectric-dependent r²SCAN hybrid": 1.29}, "agreement": "All find attraction. They span 0.14 eV, or 11% of their mean size.", "by_charge": {"+2": {"r²SCAN at the core": "leaves holes in a band", "r²SCAN in the perfect crystal": "4 Ge at 2.41 Å, 0.0 μB"}, "+1": {"r²SCAN at the core": "not calculated", "r²SCAN in the perfect crystal": "4 Ge at 2.41 Å, 1.0 μB"}, "0": {"r²SCAN at the core": "4 Ge at 2.41–2.46 Å, 0.0 μB", "r²SCAN in the perfect crystal": "4 Ge at 2.40 Å, 0.0 μB", "binding_eV": {"r²SCAN": 1.24, "HSE06": 1.38}}, "−1": {"r²SCAN at the core": "4 Ge at 2.40–2.45 Å, 1.0 μB, but not stable while the clean core is neutral, so the core itself may hold these carriers", "r²SCAN in the perfect crystal": "4 Ge at 2.38–2.40 Å, 1.0 μB"}, "−2": {"r²SCAN at the core": "4 Ge at 2.39–2.43 Å, 0.0 μB, but not stable while the clean core is neutral, so the core itself may hold these carriers", "r²SCAN in the perfect crystal": "4 Ge at 2.37 Å, 0.0 μB, and metastable, as freeing carriers to a band gains 0.16 eV"}}, "charge_levels": {"about": "Transitions between the charges that count, in eV above the perfect crystal's valence edge, so with no shallow, hydrogen-like ones. HSE06 has only the charges that r²SCAN makes stable in or near its gap, at the core or in the crystal. The core's are given only within the window in which the clean core stays neutral, as judged by the clean array's bands and by opening a bond to trap two carriers.", "r²SCAN": {"crystal's_gap": 0.34, "in_the_perfect_crystal": {"+1/0": 0.05, "0/−1": 0.33}, "window": [0.05, 0.15], "at_the_core": "none found", "binding_eV_with_the_Fermi_level_at_the_window's_ends": [1.24, 1.24]}, "HSE06": {"crystal's_gap": 0.77, "in_the_perfect_crystal": {"+1/0": 0.08, "0/−1": 0.47, "−1/−2": 0.67}, "window": [0.17, 0.42], "at_the_core": "none found", "binding_eV_with_the_Fermi_level_at_the_window's_ends": [1.38, 1.38]}}, "by_place": {"about": "r²SCAN's binding at each unlike place that it relaxed, with the charge 0 there and in the perfect crystal.", "columns": ["x from the core's middle (Å)", "y", "the clean site's volume (% over the crystal's)", "nearest atoms", "binding (eV)"], "rows": [[-2.9, -0.4, 5.4, "4 Ge at 2.41–2.46 Å", 1.24], [0.6, -2.9, 5.5, "4 Ge at 2.41–2.45 Å", 1.21], [2.8, 2.6, 2.8, "4 Ge at 2.37–2.49 Å", 1.02], [0.8, -0.4, 5.5, "4 Ge at 2.40–2.54 Å", 0.91], [-0.7, 0.6, 5.3, "4 Ge at 2.39–2.55 Å", 0.9], [-4.0, 0.5, -3.3, "4 Ge at 2.39–2.43 Å", 0.86], [-9.7, -10.2, 0.3, "4 Ge at 2.40 Å", 0.13, "between the dislocations"]]}, "structures_in_r²SCAN": {"about": "Of the main states. Atoms are given in Å from the guest, with z along the line, and at the core y normal to {111}. The crystal's nearest neighbours are 2.46 Å apart. A Löwdin charge depends on its basis, and suits only a comparison of the two places.", "clean_core": {"period_ang": 8.03, "in_8.03_ang_of_line": {"rings_of_3_4_5_or_7_atoms": {"5": 4, "7": 8}, "atoms_without_their_four_usual_neighbours": {}}, "shortest_and_longest_bonds_ang": {"Ge–Ge": [2.4, 2.64]}, "least_and_greatest_bond_angle_deg": [92, 126]}, "at_the_core": {"ang_from_the_core's_middle": 2.9, "clean_site's_Voronoi_volume_percent_over_the_crystal's": 5.4, "clean_site's_neighbours": {"Ge": 4}, "electron's_potential_energy_at_the_clean_site_over_the_far_atoms'_eV": 0.01, "nearest_atoms": "4 Ge at 2.41–2.46 Å", "ang_off_its_site": 0.07, "host_atoms_that_moved_over_0.3_bonds": 0, "Lowdin_charge_e": 0.33, "moment_added_to_the_cell_muB": 0.0, "atoms": ["Pt 0.00 0.00 0.00", "Ge -1.18 0.65 2.00", "Ge -1.20 0.95 -1.90", "Ge 1.95 0.97 -1.11", "Ge 0.03 -2.30 0.87", "Ge 1.23 -3.14 -1.08", "Ge 3.60 -0.15 0.42", "Ge -1.27 3.17 1.68", "Ge -0.17 0.04 -3.90", "Ge -3.49 0.03 -1.78", "Ge -2.25 -3.26 0.62", "Ge 0.05 -2.38 -3.27", "Ge 2.19 3.36 -0.70", "Ge -3.54 -0.03 2.19", "Ge -0.20 -0.04 4.20", "Ge -1.29 3.37 -2.32", "Ge 2.05 0.99 -3.71", "Ge 3.58 -2.48 -0.49", "Ge 1.03 4.01 1.44"]}, "in_the_perfect_crystal": {"nearest_atoms": "4 Ge at 2.40 Å", "ang_off_its_site": 0.02, "host_atoms_that_moved_over_0.3_bonds": 0, "Lowdin_charge_e": 0.4, "moment_added_to_the_cell_muB": 0.0, "relaxation_volume_from_the_cell's_pressure_ang3": -1.4, "atoms": ["Pt 0.00 0.00 0.00", "Ge 1.18 -0.63 1.99", "Ge -2.24 -0.85 -0.19", "Ge 0.99 -0.85 -2.01", "Ge 0.08 2.40 0.13", "Ge -3.37 0.00 1.89", "Ge 1.14 -3.14 1.94", "Ge 3.36 0.00 -1.97", "Ge -1.11 3.20 -1.93", "Ge 0.03 0.04 4.04", "Ge -2.33 -3.30 -0.06", "Ge 1.14 -3.30 -2.06", "Ge -1.14 3.32 2.04", "Ge 2.35 3.32 0.03", "Ge -0.02 -0.01 -4.07", "Ge 3.53 0.04 2.04", "Ge -3.51 -0.01 -2.09"]}}, "notes_on_the_results": {"doubts": ["In r²SCAN the clean cell would itself take up charge at that Fermi level, so the neutral line isn't the true reference there.", "Our DFT code warned of gap_may_close in HSE06 and the dielectric-dependent r²SCAN hybrid."]}, "run_times": ["r²SCAN relaxation of the host alone in the dipole's cell, with a search for lower electronic states, in our DFT code (576 atoms): 391 s on 32 vCPUs (AMD EPYC).", "a search of a defect's sites and shapes, with the learned potential PET-MAD, 2 runs (576 atoms): 162 to 320 s each on 16 vCPUs (AMD EPYC, Intel Xeon).", "r²SCAN relaxation of the defect in the dipole's cell, with a search for lower electronic states, in our DFT code, 17 runs (576 atoms): 539 to 1,306 s each on 32 vCPUs (AMD EPYC).", "relaxations with a learned potential, and not DFT, 9 runs (576 atoms): 6 to 16 s each on one shared H100.", "HSE06 single point of the defect in the dipole's cell, with a search for lower electronic states, in our DFT code, 3 runs (576 atoms): 54 to 58 s each on one H200.", "HSE06 single point of the host alone in the dipole's cell, with a search for lower electronic states, in our DFT code (576 atoms): 47 s on one H200.", "r²SCAN relaxation of carriers that the clean core traps, in the dipole's cell, with a search for lower electronic states, in our DFT code, 2 runs (576 atoms): 489 to 642 s each on 32 vCPUs (AMD EPYC).", "dielectric-dependent r²SCAN hybrid single point of the defect in the dipole's cell, with a search for lower electronic states, in our DFT code (576 atoms): 72 s on one H200.", "dielectric-dependent r²SCAN hybrid single point of the host alone in the dipole's cell, with a search for lower electronic states, in our DFT code (576 atoms): 63 s on one H100.", "r²SCAN relaxation of the host alone in the perfect supercell, with a search for lower electronic states, in our DFT code (576 atoms): 359 s on 32 vCPUs (AMD EPYC).", "r²SCAN relaxation of the defect in the perfect supercell, with a search for lower electronic states, in our DFT code, 5 runs (576 atoms): 676 to 947 s each on 32 vCPUs (AMD EPYC).", "HSE06 single point of the defect in the perfect supercell, with a search for lower electronic states, in our DFT code, 3 runs (576 atoms): 65 to 69 s each on one H100.", "HSE06 single point of the host alone in the perfect supercell, with a search for lower electronic states, in our DFT code (576 atoms): 46 s on one H200.", "HSE06 single point of the defect in the perfect supercell, with a search for lower electronic states, in our DFT code, 2 runs (576 atoms): 56 to 59 s each on one H200.", "dielectric-dependent r²SCAN hybrid single point of the defect in the perfect supercell, with a search for lower electronic states, in our DFT code (576 atoms): 73 s on one H200.", "dielectric-dependent r²SCAN hybrid single point of the host alone in the perfect supercell, with a search for lower electronic states, in our DFT code (576 atoms): 62 s on one H200."]}